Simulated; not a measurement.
{"property": "adsorption energy beyond DFT", "adsorbate": "MoOCl4", "adsorbate_name": "tetrachlorooxomolybdenum", "adsorbate_formula": "Cl4MoO", "surface": "bare cubic TaN(100), distorted", "series": ["Adsorption of compounds of Mo on bare cubic TaN(100), distorted, changing the ligands", "Adsorption of MoOCl4 on the bare (100) faces of cubic nitrides and carbides, changing the compound"], "definition": "The energy of the slab with one adsorbate, less those of the relaxed clean slab and the free adsorbate, so that a negative one means binding. It has no zero-point, thermal or spin–orbit term.", "slab": "The slab was cut from the bulk crystal, with 3 atomic layers. The lowest is held at the bulk's places. The best arrangements from annealing with the learned potential PET-MAD-S were at most 0.01 eV lower in DFT. Its cell has 48 Ta and 48 N, and one adsorbate on one side, which is 0.65 per nm².", "structures": "A value beyond DFT is from single points on r²SCAN+rVV10's lattice and structures, and not at its own minimum. The structure with the adsorbate is the lowest found in which it stays whole, from poses that learned potentials proposed. Its O is bonded to 1 Ta of the surface; its Mo is bonded to 1 N and 1 Ta of the surface; 3 of its Cl are each bonded to 1 Ta of the surface.", "methods": {"RPA": "Exact exchange and the RPA's correlation on PBEsol's orbitals, with PAW, cutoffs of 570 eV for the orbitals and 200 eV for the response, and the DFT code's own corrections for that cutoff and for the mesh. It takes the whole slab, without spin, in a cell 22 Å high, with a shifted 2×2 mesh, and the free adsorbate in a box. The slab has Fermi–Dirac smearing of 0.1 eV.", "the functionals": "Plane-wave PAW DFT, with a dipole correction and Gaussian smearing of 0.2 eV, extrapolated to none. r²SCAN+rVV10 relaxed the slabs at a cutoff of 570 eV with a Γ-centred 3×3 mesh. rev-vdW-DF2 and vdW-DF2 each relaxed the lowest structure and its references again, with no search of its own (so a looser form may be lower in it) and with the slab scaled to its own lattice, at 510 eV (570 for vdW-DF2). The free adsorbate is in a box, at Γ with 0.01 eV of smearing. The DFT code's cutoffs are the middle of a smooth edge, and its single points have its search for lower electronic states. The slab's runs have no spin, and that with the adsorbate was tested for a magnetic state."}, "known_errors": {"beyond DFT": "This sort of face and adsorbate is unchecked against measurements. In tests of convergence alone, a finer mesh or a higher response cutoff moved the RPA by 0.01 eV (1%) on average.", "the functionals": "Against 5 measured energies of small molecules on RuO₂, IrO₂ and TiN, r²SCAN+rVV10 failed our check. It missed them by 0.47 eV on average (41% of their mean), mostly binding too strongly. The other methods' errors in the energies were 31% in rev-vdW-DF2, 17% in vdW-DF2 and 36% in RPBE. None of those adsorbates had Cl or Mo. Against the RPA on its own structures, on Cu, Ru, Mo and TiN, r²SCAN+rVV10 bound molecules more strongly by 0.42 eV on average (44%, in 38 cases), and atoms and radicals by 0.45 eV (12%, in 17). rev-vdW-DF2 did so by 21% and 13%. In 70 random cases, two searches that were at least as thorough as this one differed by over 0.05 eV in five (by up to 1.2 eV, or about 50%), and in a sixth only one of them found a minimum with the molecule whole. So a lower structure is missed in a few per cent or more. In 25 cases, 1.3 to 2 times the area moved the energy by 0.02 eV on average (1%), and 0.19 at most. On ten metallic faces two more held layers moved CO's and O's energies by 0.06 eV on average (2%), and by 0.13 at most. "}, "notes": ["Real cubic TaN has vacancies. This perfect, thin slab distorts, which lifts one top N in four and lowers the energy by about 0.17 eV for each top Ta. That pattern is this cell's, not a measured one, and an adsorbate can change it.", "The energies here count from a higher, metastable form.", "In r²SCAN+rVV10 the search also met a lower product of a reaction, so the whole adsorbate is at best metastable."], "doubts": ["Some of these results are doubtful; see the notes after them."], "adsorption_energy_eV": {"RPA": -7.26, "r²SCAN+rVV10": -7.55, "rev-vdW-DF2": -6.6}, "agreement": "All the methods agree on the sign.", "structure": {"about": "In Å, from the slab's nearest atom, with z along the outward normal.", "cell_ang": [[12.409, 0.0, 0.0], [0.0, 12.409, 0.0], [0.0, 0.0, 26.0]], "adsorbate": ["Mo -1.17 -1.44 1.79", "O 0.23 0.02 1.83", "Cl -3.05 0.21 2.01", "Cl -1.17 -1.28 4.17", "Cl -3.02 -3.20 2.06", "Cl 0.53 -3.13 2.15"], "nearest_atoms_of_the_slab": ["Ta 0.00 0.00 0.00", "N -1.65 -1.47 -0.37", "Ta 0.01 -2.94 -0.18", "Ta -3.16 0.22 -0.43", "Ta -3.12 -3.17 -0.40", "N 1.62 1.60 -0.29", "N 1.61 -1.46 -0.39", "N 1.62 -4.55 -0.34", "N -4.72 1.64 -0.20", "N -4.70 -4.57 -0.20", "N -1.46 -4.64 -0.31", "N -1.48 1.66 -0.34", "N -4.67 -1.47 -0.29", "Ta 3.27 -2.95 -0.48", "Ta 3.25 0.02 -0.49"]}, "notes_on_the_results": {"doubts": ["It counts as whole, but has 1 Mo–O bond stretched by over 18%, and so has gone part of the way to a reaction."]}, "run_times": ["the RPA on PBEsol's orbitals, in the DFT code (102 atoms): 4,149 s on one H100.", "the RPA on PBEsol's orbitals, in the DFT code (96 atoms): 456 s on one H200.", "the RPA on PBEsol's orbitals, for the free adsorbate, in the DFT code (6 atoms): 27 s on one H200."]}